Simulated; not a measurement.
{"formula": "Ge4SeS3", "space_group": "P-1", "property": "point defect", "of": {"defect": "interstitial Se"}, "method": {"name": "r²SCAN+rVV10 supercell at one k-point, searched from several starting structures in PBEsol, corrected for its size, and set against HSE06's band edges, with the energies of the states that are stable or nearly so from a larger supercell of 144 atoms", "program": "VASP 6.6.1, with our DFT code for the band edges and the permittivity, and pydefect 0.10.1 for the correction", "known_error": "This sort of defect wasn't checked systematically, but donors' levels deeper than 0.1 eV were 0.4 eV from measured ones on average, and anion vacancies' 0.6 eV; formation energies were 0.5 eV off for Schottky and Frenkel pairs, nearly all in halides, and a like calculation of neutral oxygen vacancies was 0.8 eV off; those tests had no larger supercell."}, "notes": ["Charges from +2 to −2 were calculated, in a supercell of 64 atoms whose images lie 11.5 Å apart. There, at one mean-value k-point, away from Γ, VASP relaxed 78 defect structures with PBEsol, and then, with r²SCAN+rVV10, the best at each charge that the defect held. A relaxation stops, often at its first step in the second functional, once it is predicted to gain under 4 meV more in the first or 8 meV in the second, and that gain is counted. One that runs out of steps may have up to 50 meV left. The size correction (after Kumagai and Oba) uses a static permittivity of 17 to 21 by axis.", "Only its likeliest places were calculated, so a lower one may have been missed. Only the nearest neighbours are listed, so longer bonds may be left out.", "The remaining notes are on the crystal's structure and ground state.", "The gap in r²SCAN+rVV10 is typically 20 to 30% too narrow, by our tests."], "caution": "Some of these results are doubtful; see the notes after them.", "values": {"host_band_gap_eV": 1.63, "stable_charges": [2, 0, -2], "further_charges_may_be_stable": true, "transition_levels": [{"charges": "+2/0", "above_valence_band_eV": 0.21, "below_conduction_band_eV": 1.42}, {"charges": "0/-2", "above_valence_band_eV": 1.0, "below_conduction_band_eV": 0.63}], "formation_energy_with_fermi_level_at_valence_band_top_eV": {"+2": 1.64, "+1": 1.88, "0": 2.06, "-2": 4.06}, "formation_energy_with_fermi_level_in_mid_gap_eV": 2.06, "growth_for_these_energies": {"favours_the_defect": "most", "chemical_potentials_from_elements_at_0_K_eV": {"Se": -0.48}, "in_equilibrium_with": ["the phases into which the crystal would decompose, in its place", "solid GeS₂ from the Materials Project", "solid GeSe from Alexandria"]}}, "structure": {"cell": {"a": 5.772, "b": 5.772, "c": 11.264, "alpha": 101.97, "beta": 101.65, "gamma": 101.43}, "sites": [["Ge", "2i", 0.114, 0.2517, 0.117], ["Ge", "2i", 0.2436, 0.624, 0.6295], ["Ge", "2i", 0.2426, 0.8628, 0.3712], ["Ge", "2i", 0.3783, 0.2492, 0.8776], ["Se", "2i", 0.2989, 0.2984, 0.3498], ["S", "2i", 0.194, 0.2135, 0.6569], ["S", "2i", 0.2077, 0.6945, 0.1495], ["S", "2i", 0.2967, 0.8087, 0.8512]], "relaxed_in": "r²SCAN+rVV10", "starting_structure": "an ordered model of a disordered alloy, made by putting other elements into a structure from the Materials Project or the Crystallography Open Database and relaxing it with the learned potential PET-OMat"}, "ground_state": {"method": "r²SCAN+rVV10", "program": "our DFT code", "energy_above_hull_meV_per_atom": 27, "magnetic_order": "none"}, "notes_on_the_results": {"notes": ["Aligned by the mean electrostatic potential, HSE06's valence-band top lies 0.18 eV below r²SCAN+rVV10's, and its conduction-band bottom 0.22 eV above r²SCAN+rVV10's, whose gap is 1.24 eV with the supercell's settings. Unless it is said below, a deep level stays put while those edges move, so its depth changes by that edge's shift.", "With r²SCAN+rVV10, VASP also relaxed the states that are stable or nearly so in a larger supercell, of 144 atoms whose images lie 15.3 Å apart, and corrected them likewise. That changed their energies by +0.05 eV at +2, −0.13 eV at +1, −0.09 eV at 0, −0.03 eV at −1, −0.12 eV at −1 with the hole trapped and −0.23 eV at −2. The results include those changes, while the structures, the relaxation that follows a capture and any other state's energy are the first cell's. Counting from the valence-band top, the first cell alone gave (+2/0) at 0.29 eV; (0/−2) at 1.07 eV.", "The level (+2/0) takes more than one electron at once, but there the charge +1 lies 0.03 eV higher, so near that a negative U isn't shown. The level (0/−2) takes more than one electron at once (negative U), and there the charge −1 lies 0.44 eV higher with its hole self-trapped (and its self-interaction taken out).", "At a charge of −2, it has 3 Ge at 2.29 to 2.77 Å, and one Ge atom has moved 1.4 Å away from it. At a charge of 0, it has 1 S at 2.21 Å and 2 Ge at 2.61 to 2.65 Å, and one S atom has moved 0.9 Å away from it. At a charge of +2, it has 2 Ge at 2.34 to 2.50 Å and 1 S at 2.78 Å, and one Ge atom has moved 1.4 Å away from it.", "These energies put the crystal 27 meV per atom above its competing phases of other formulas, which is within the functional's error, so it is taken as level with them, which narrows the chemical potentials' range or fixes them. From its element at 0 K, whatever else that would form, it costs 0.48 eV less.", "The following capture's numbers are only for information, and aren't settled, since one of its two states is never stable. At a charge of −1 the defect can capture an electron from the conduction-band bottom, which frees 1.07 eV. The atoms then move, by 2.7 amu^½ Å in mass-weighted distance, and give 0.24 eV to phonons, so the emission peaks at 0.82 eV. Of that relaxation, 0.10 eV is the correction for the cell's size, mostly for the ions' polarisation beyond it. The motion and its forces are only those within the cell. By the forces that set off that motion, the phonons' mean energy is 25 meV, and so the Huang–Rhys factor is 9.9. That makes the band 0.18 eV wide at half its height in the cold, and 0.27 eV at 300 K. The two states' parabolas cross 0.70 eV up, which is the classical barrier to capture without light. Any error in HSE06's gap passes into these energies. This capture is at the level (−1/−2), 0.56 eV above the valence-band top and 1.07 eV below the conduction-band bottom. That isn't among the levels above, since the state at a charge of −1 misses being stable by 0.44 eV where it comes nearest. In that state the hole traps itself. 40% of its orbital is on one Se, with 7% on one S and 7% on one Ge nearby. The Se's 3 bonds to Ge, of 2.29 to 2.77 Å, lengthen by between 0.05 and 0.19 Å.", "That near the valence-band top, and at so high a charge, (+2/0) may not lie in the gap at all, given the error of the correction for the cell's size.", "With the Fermi level at the valence-band top, the formation energy is 3.50 eV at a charge of −1. By these runs that charge is never stable."]}, "run_times": {"this_property": ["Our DFT code, r²SCAN single point, 2 runs (16 atoms): 17 s (32 k-points) and 72 s (120 k-points) on 4 vCPUs (Intel Xeon).", "Our DFT code, r²SCAN single point with band energies (16 atoms, 32 k-points, bands at 139 k-points): 3 s on one H100 GPU.", "Our DFT code, r²SCAN single point with band energies, 3 runs (16 atoms): from 23 s (32 k-points, bands at 15 k-points) to 30 s (64 k-points, bands at 4 k-points) on 4 vCPUs (Intel Xeon), summing to 81 s.", "Our DFT code, HSE06 single point with band energies (16 atoms, 60 k-points, bands at 6 k-points): 4.5 min on 32 vCPUs (AMD EPYC).", "Our DFT code, r²SCAN DFPT Γ-point phonons, permittivity and Born charges with their ground state (16 atoms, 84 k-points, further k-points of its own for the field's response): 2.9 min on 16 vCPUs (AMD EPYC).", "pydefect, finite-size charge corrections, 68 runs: 2 to 4 s each on 4 vCPUs, summing to 2.7 min.", "Its runs, timed or not, include those on the perfect crystal, and any on an element, but not those behind its hull of competing phases."]}}